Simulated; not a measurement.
{"formula": "Ba2Ag6ZnSn", "space_group": "R-3m", "property": "orbital make-up of the electronic states", "method": {"name": "r²SCAN, with Löwdin's projections of the states", "program": "our DFT code", "known_error": "In our tests on 61 crystals, our DFT code and VASP agreed within 0.05 eV on a centre and 1 point on a share nine times in ten, but another choice of orbitals often changes a share by 10 to 60% of itself, and typically moves a centre by 0.1 eV, or by 0.3 for an early metal's d and 0.7 for a metal's p."}, "notes": ["Our DFT code projects the states on free atoms' orbitals, made orthogonal by Löwdin's method, and our own script averages over energy, so counts and shares are approximate.", "A shell's centre is the mean energy of the middle 80% of its filled states, over all its element's atoms, and its marks are the means around their 10% and 90% points. Its count includes its share of the bonds, so a formally empty shell has one too.", "In our tests against measurement (in arXiv:1505.05245 and arXiv:2007.11150), r²SCAN put the d states of Zn and Cd 1.6 to 3.2 eV too high.", "Energies are from the Fermi level, and states are counted down to −12 eV, or −17 for Ba 5p, Zn 3d, Sn 5s and Sn 5p. A shell may have gaps between its marks, so its centre is a mean and needn't be a level. Weight in a distant band can pull a mark far out, and the centre too.", "Densities of states are of both spins, and are converged to about 5%, except beside narrow peaks and in dips. Those at the Fermi level are averaged over about 0.1 eV, so beside a steep edge they take in its tail.", "The empty d shell of Ba is projected on for the shares, and not for the counts.", "The d shell of Ba is wide enough to take in part of the neighbours' states, so its weight at the Fermi level can be too high.", "These states are calculated without spin–orbit coupling, which would split Ba 5p and Sn 5p."], "caution": "Some of these results are doubtful; see the notes after them.", "structure": {"cell": {"a": 6.94, "c": 18.685}, "sites": [["Ba", "6c", 0, 0, 0.2121], ["Ag", "18h", 0.1369, 0.8631, 0.6207], ["Zn", "3a", 0, 0, 0], ["Sn", "3b", 0, 0, 0.5]], "relaxed_in": "r²SCAN", "starting_structure": "a calculated one from the Alexandria database"}, "values": {"filled_shells": {"Ba 5p": {"electrons_per_atom": 6.0, "centre_eV": -14.49, "lower_mark_eV": -14.6, "upper_mark_eV": -14.4}, "Ag 4d": {"electrons_per_atom": 9.9, "centre_eV": -4.95, "lower_mark_eV": -5.9, "upper_mark_eV": -4.1}, "Zn 3d": {"electrons_per_atom": 10.0, "centre_eV": -7.64, "lower_mark_eV": -7.8, "upper_mark_eV": -6.5}, "Sn 5s": {"electrons_per_atom": 1.7, "centre_eV": -7.51, "lower_mark_eV": -8.8, "upper_mark_eV": -2.2}, "Sn 5p": {"electrons_per_atom": 3.7, "centre_eV": -2.36, "lower_mark_eV": -5.7, "upper_mark_eV": -0.5}}, "states_at_the_fermi_level_per_eV_per_atom": 0.33, "mean_states_per_eV_per_atom_in_ranges_from_the_fermi_level": {"−1.5 to 0 eV": 0.4, "−0.3 to 0 eV": 0.34, "0 to 0.3 eV": 0.36, "0 to 1.5 eV": 0.48}, "shares_at_the_fermi_level_percent": {"Ba 5d": 35, "Sn 5p": 12, "Ag 4d": 6, "Sn 5s": 1, "the rest": 47}, "states_at_the_fermi_level_per_eV_per_atom_of_its_element": {"Ba 5d": 0.57, "Ag 4d": 0.03, "Zn 3d": 0.005, "Sn 5s": 0.041, "Sn 5p": 0.38}}, "ground_state": {"method": "r²SCAN", "program": "our DFT code", "energy_above_hull_meV_per_atom": 81, "magnetic_order": "none"}, "notes_on_the_results": {"notes": ["Within 1.5 eV of the Fermi level the density of states, per eV and atom and averaged over about 0.1 eV, is highest (0.58) at −1.30 eV. Within 1.5 eV of the Fermi level it is lowest (0.19) at the lower end of that range.", "The rest of the states lies in shells that aren't named, such as most elements' outer s, or in no orbital, as between the atoms. At the Fermi level it is so large that the named shells are a poor description. Most metals' empty p shells aren't projected on, so their neighbours' counts and shares take in part of that weight."]}, "run_times": {"this_property": ["Our DFT code, r²SCAN single point with density of states, 2 runs (10 atoms, 6×6×6 k-mesh, 12×12×12 k-mesh for the density of states): 41 to 58 s each on 16 vCPUs (Intel Xeon).", "Of these, the runs added for the analysis of the shells (methods run: r²SCAN) used 11 vCPU-minutes.", "Of these, the runs added for the analysis of the Fermi level (methods run: r²SCAN) used 15 vCPU-minutes.", "A calculation may also rest on runs that weren't added for it."]}}